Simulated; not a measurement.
{"formula": "BaMgGa2Sn2", "space_group": "P-3m1", "property": "Bader charges", "method": {"name": "r²SCAN, with Bader's analysis of the density", "program": "our DFT code", "known_error": "In our tests on over 100 crystals, our DFT code's and VASP's mean charges of an element differed by 0.01 e in the median, and by about 0.3 e at most, in perchlorates, where our DFT code's match a calculation with all the electrons."}, "notes": ["A Bader charge is not an oxidation state: in a salt it's usually smaller, and in an alloy it also counts how the atoms share the space.", "Our own script averages the atoms' charges, and gives any maximum of the density on a bond between two like atoms of a non-metal or metalloid to those atoms.", "Electrons between the atoms, as in an electride, count as an atom's unless the density has a maximum there.", "The values leave out spin–orbit coupling.", "The remaining notes are on the crystal's structure and ground state.", "r²SCAN puts grey tin, the reference for Sn, about 0.1 eV per atom too far below white tin, the metal (against the real difference in Mehl et al., arXiv:2010.07168). So a metal's formation energy can be about 0.1 eV too high for each Sn atom, as our fit to measured intermetallics also finds, with a wide scatter. That changes its energy above the hull only where elemental Sn is a competing phase."], "structure": {"cell": {"a": 4.893, "c": 7.739}, "sites": [["Ba", "1a", 0, 0, 0], ["Mg", "1b", 0, 0, 0.5], ["Ga", "2d", "1/3", "2/3", 0.3547], ["Sn", "2d", "1/3", "2/3", 0.7175]], "relaxed_in": "r²SCAN", "starting_structure": "a calculated one from the Alexandria database"}, "values": {"mean_charges_e": {"Ba": 1.24, "Mg": 1.46, "Ga": -0.49, "Sn": -0.86}, "mean_basin_volumes_Å3": {"Ba": 29.9, "Mg": 8.2, "Ga": 25.3, "Sn": 35.9}}, "ground_state": {"method": "r²SCAN", "program": "our DFT code", "energy_above_hull_meV_per_atom": 71, "magnetic_order": "none"}, "run_times": {"this_property": ["Our DFT code, r²SCAN single point with Bader charges (6 atoms, 700 k-points): 16 s on 4 vCPUs (AMD EPYC)."]}}